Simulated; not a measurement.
{"material": "Cu₁₀Sb₃ with Pt on 8 of 20 Cu sites and Zn on 1 of 6 Sb sites", "family": "alloyed compounds of solder joints and wire bonds", "design": {"compound": "Cu10Sb3", "pad_additive": "Pt", "pad_percent": 40, "solder_additive": "Zn", "solder_percent": 10}, "formula": "Cu12Pt8Sb5Zn", "started_from": "a structure of the plain compound from a list of calculated crystals, which a learned potential may have relaxed", "space_group_of_that_start": "P6_3/m", "method": "r²SCAN, at 0 K, with the cell and atoms relaxed and without spin–orbit coupling", "check_against_measurements": {"summary": "For plain compounds the change of volume passed its check against diffraction, where differences between two missed by 1.6 percentage points (root mean square, 106 crystals), or 2.1 for those of Fe and Co (19). So did an additive's effect on it in alloys without Fe or Co, missing by 0.8 in 10 series. The heat was compared with calorimetry on 52 crystals, and on 11 additions, whose effects it missed by 3.7 kJ for each mole of atoms, against a bar of 2.5, and the energy above rivals is unchecked.", "properties": {"change of volume": {"bar": "missed, with an error in an additive's effect of 1.01 percentage points in alloys with Fe or Co, the only ones that missed, against a bar of 1 and 1.7 for predicting no change", "least_change_taken_as_resolved": "2.2 percentage points"}, "heat of reaction": {"bar": "missed, with an error in a change of 11 kJ for each mole of atoms, against a bar of 8 and 27 for predicting no change", "least_change_taken_as_resolved": "11.1 kJ/mol of atoms"}}}, "warnings": "The compound is in the lowest of the ordered structures that were tried, which isn't always the one that is known, and it may form only when hot or under pressure. Most measured compounds of Cu, Ni, Fe and Co give out more heat than is calculated, so a positive heat needn't mean that one doesn't form. The rivals are the elements and a list of binary compounds, calculated in the same way, with no solid solutions or ternary compounds. Phonons aren't tested.", "volume_change_on_forming_from_the_solid_elements_percent": -10.25, "heat_of_formation_kJ_per_mole_of_atoms": -15.44, "energy_above_its_rivals_kJ_per_mole_of_atoms": 13.87, "rivals_lowest_mixture_by_shares_of_the_atoms": {"Cu3Pt": 0.577, "CuPt": 0.058, "PtSb2": 0.288, "PtZn": 0.077}, "largest_move_of_an_atom_on_relaxing_angstrom": 0.32, "largest_strain_of_the_cells_shape_percent": 3.0, "passes_the_test_of_stability": false, "test_of_stability": "On relaxing, no atom moves by over 0.6 Å and the cell's shape strains by at most 12%. The crystal also lies at most 5 kJ for each mole of atoms above its rivals, or, if the compound without additives already lies above its own rivals, at most 5 kJ more than that.", "volume_cubic_angstrom_per_atom": 14.915, "density_g_per_cm3": 12.835, "structure_before_relaxing": {"cell_angstrom": [[10.16, 0.0, 0.0], [0.0, 4.3378, 0.0], [-5.08, 0.0, 8.7988]], "symbols": ["Pt", "Pt", "Cu", "Cu", "Cu", "Cu", "Pt", "Pt", "Pt", "Pt", "Pt", "Pt", "Cu", "Cu", "Cu", "Cu", "Cu", "Cu", "Cu", "Cu", "Sb", "Sb", "Sb", "Zn", "Sb", "Sb"], "fractional_positions": [[0.66667, 0.5, 0.33333], [0.33333, 0.0, 0.66667], [0.16671, 0.0, 0.05078], [0.94922, 0.0, 0.11594], [0.88406, 0.0, 0.83329], [0.83329, 0.5, 0.94922], [0.05078, 0.5, 0.88406], [0.11594, 0.5, 0.16671], [0.41761, 0.0, 0.97647], [0.02353, 0.0, 0.44114], [0.55886, 0.0, 0.58239], [0.58239, 0.5, 0.02353], [0.97647, 0.5, 0.55886], [0.44114, 0.5, 0.41761], [0.50379, 0.0, 0.2951], [0.7049, 0.0, 0.2087], [0.7913, 0.0, 0.49621], [0.49621, 0.5, 0.7049], [0.2951, 0.5, 0.7913], [0.20869, 0.5, 0.50379], [0.10685, 0.0, 0.74439], [0.25561, 0.0, 0.36246], [0.63754, 0.0, 0.89315], [0.89315, 0.5, 0.25561], [0.74439, 0.5, 0.63754], [0.36246, 0.5, 0.10685]]}, "structure_after_relaxing": {"cell_angstrom": [[9.9992, -0.0, 0.0652], [-0.0, 4.4661, 0.0], [-4.9432, 0.0, 8.6513]], "symbols": ["Pt", "Pt", "Cu", "Cu", "Cu", "Cu", "Pt", "Pt", "Pt", "Pt", "Pt", "Pt", "Cu", "Cu", "Cu", "Cu", "Cu", "Cu", "Cu", "Cu", "Sb", "Sb", "Sb", "Zn", "Sb", "Sb"], "fractional_positions": [[0.67396, 0.5, 0.33116], [0.32879, 0.0, 0.66798], [0.14533, 0.0, 0.03896], [0.94701, 0.0, 0.13012], [0.87023, 0.0, 0.8473], [0.85577, 0.5, 0.98054], [0.04123, 0.5, 0.8645], [0.13772, 0.5, 0.19586], [0.40925, 0.0, 0.99628], [0.01127, 0.0, 0.42133], [0.57744, 0.0, 0.58539], [0.61077, 0.5, 0.0167], [0.96738, 0.5, 0.55176], [0.44144, 0.5, 0.41013], [0.51438, 0.0, 0.29517], [0.72132, 0.0, 0.20465], [0.79216, 0.0, 0.48921], [0.48081, 0.5, 0.68899], [0.29232, 0.5, 0.79454], [0.18947, 0.5, 0.49528], [0.10163, 0.0, 0.73801], [0.25942, 0.0, 0.37079], [0.63074, 0.0, 0.88787], [0.89741, 0.5, 0.25855], [0.74075, 0.5, 0.63092], [0.36202, 0.5, 0.10804]]}, "additives_sites": "One ordered arrangement, the lowest that the learned potential PET-MAD found on relaxing candidates. It also gave the starting volume.", "run_times": ["search of arrangements with the learned potential PET-MAD (26 atoms): 299 s on 16 vCPUs (AMD EPYC).", "r²SCAN relaxation of the cell, 2 runs (26 atoms): 902 to 1,133 s each on 16 vCPUs (AMD EPYC).", "r²SCAN bands in the DFT code (26 atoms): 389 s on 16 vCPUs (Intel Xeon)."]}